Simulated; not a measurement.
{"formula": "V2WRu", "space_group": "P4/mmm", "property": "Mössbauer parameters", "of": {"nucleus": "99Ru"}, "method": {"name": "r²SCAN", "program": "dft", "known_error": "In our tests its isomer shifts missed 11 measured ones by 0.06 mm/s on average, of a range of 1.9."}, "notes": ["The parameters are for atoms at rest. Velocities are for the γ ray of 89.4 keV. The coupling is eQVzz, for the excited level's tabulated quadrupole moment Q of +231 mb (Stone, IAEA, INDC(NDS)-0833, 2021).", "The isomer shift is against Ru metal, from the density at the nucleus by a straight line that is fitted to the measured shifts of 11 sites. Four of those are complex ions, which we calculated in salts of our own choice. We haven't compared this nucleus's calculated couplings with measured ones.", "Spin–orbit coupling is left out, which can move the gradients at and beside W. In our tests it moved some heavy elements' by next to nothing, and Bi's in Bi₂Se₃ by over half."], "values": {"sites": {"Ru": {"isomer_shift_mm_per_s": 0.06, "quadrupole_coupling_mm_per_s": -0.34, "Vzz_1e21_V_per_m2": -4.43, "asymmetry": 0, "Vzz_axis": "along c"}}}, "structure": {"cell": {"a": 3.024, "c": 6.08}, "sites": [["V", "2g", 0, 0, 0.2506], ["W", "1c", 0.5, 0.5, 0], ["Ru", "1d", 0.5, 0.5, 0.5]], "relaxed_in": "r²SCAN", "starting_structure": "a calculated one from the Alexandria database"}, "ground_state": {"method": "r²SCAN", "program": "dft", "energy_above_hull_meV_per_atom": 22, "magnetic_order": "none"}, "notes_on_the_results": {"notes": ["By Löwdin's projections, Ru's d orbitals hold 7.34 electrons, and dxy + dx²−y² − (dxz + dyz)/2 − dz² is +0.01, with z along the axis of Vzz. These counts move charge from anions to cations, so they compare only between sites with like neighbours, and to about 0.03 electron. A positive imbalance makes Vzz more positive, but uneven p orbitals, which aren't counted, often outweigh it."]}, "run_times": {"this_property": ["r²SCAN single point with electric field gradients (4 atoms, 17,576 k-points): 19 s on 16 vCPUs (Intel Xeon).", "r²SCAN single point with electric field gradients (4 atoms, 7,056 k-points): 39 s on 4 vCPUs (Intel Xeon).", "r²SCAN single point (4 atoms, 3,872 k-points): 27 s on 4 vCPUs (Intel Xeon).", "Together these used 9.5 vCPU-minutes."]}}